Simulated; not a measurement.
{"formula": "BaPd8P4", "space_group": "I4/m", "property": "optical response and colour of a metal", "method": {"name": "r²SCAN", "program": "dft", "known_error": "In our tests on 21 metals, its reflectance near 633 nm missed the measured one by 4 percentage points in the median, but by 19 to 28 in copper, TiN and AuAl₂, and in an earlier test by 38 in VN."}, "notes": ["The spectrum is that of independent particles, without local fields or spin–orbit coupling. The free electrons' damping isn't calculated, but taken as 0.1 eV. The transitions between bands are smeared by 0.1 eV, and their lifetimes, which would smooth peaks and dips, are left out.", "A reflectance is a flat surface's at normal incidence, and the colour is that of its mirror reflection in daylight. They and ε are means over polarisations. The film is free-standing and has that mean ε, and the sunlight is AM1.5G. The sphere is far smaller than the wavelength, and a value for a range is a mean over photon energy.", "The lowest plasmon is taken as the first energy at which ε₁ rises through zero with an ε₂ under 2, or under 5 if that zero is sharp. The strongest peak of energy loss can lie far higher. Over 8 eV ε₁ often grazes zero, so the plasmon can be many eV wide, and another zero could have counted. Its energy hasn't been tested against measurement."], "structure": {"cell": {"a": 10.512, "c": 4.078}, "sites": [["Ba", "2a", 0, 0, 0], ["Pd", "8h", 0.0184, 0.3588, 0], ["Pd", "8h", 0.2511, 0.6587, 0], ["P", "8h", 0.2304, 0.4354, 0]], "relaxed_in": "r²SCAN", "starting_structure": "a guess, made by putting other elements into another crystal's structure, and relaxing or resizing it with learned potentials"}, "values": {"unscreened_plasma_energy_of_free_electrons_eV": 3.35, "least_unscreened_plasma_energy_over_polarisations_eV": 3.28, "polarisation_of_plasmon_and_onset": "none, as they are those of the mean ε", "lowest_plasmon_eV": 13.24, "interband_onset_eV": null, "reflectance_percent": {"450 nm": 41, "550 nm": 57, "633 nm": 60, "650 nm": 61}, "permittivity_at_633_nm": {"ε1": -7.1, "ε2": 15}, "interband_ε2": {"0.5 eV": 68, "0.75 eV": 40, "1 eV": 37, "1.25 eV": 35, "1.5 eV": 23, "2 eV": 14, "3 eV": 7.0, "5 eV": 5.5}, "plasmonic_quality_−ε1/ε2_at_633_nm": 0.48, "colour_CIELAB": {"L*": 79, "a*": -1, "b*": 15, "C*": 15}, "sunlight_absorbed_by_an_opaque_piece_percent": 41, "daylight_through_a_10_nm_film_percent": 36, "width_of_hyperbolic_range_eV": 0.0, "absorption_of_a_small_sphere_in_water_um2_per_um3": {"400 to 700 nm": 26, "700 to 1350 nm": 5.2}, "mean_interband_ε2_from_800_to_2500_nm": 38}, "ground_state": {"method": "r²SCAN", "program": "dft", "energy_above_hull_meV_per_atom": 0, "magnetic_order": "none"}, "notes_on_the_results": {"notes": ["The free electrons' plasma energy is 3.35 eV (3.3 across c and 3.5 along c). The mean ε₁ first rises through zero at 0.95 eV, but with an ε₂ of 36 that is too damped to count as a plasmon. The lowest zero that is sharp, or has little loss, is the plasmon at 13.24 eV.", "The mean ε₂ of the transitions between bands is already over 1 at 0.3 eV, the lowest energy that is looked at, so no onset is given. A clear window, in which it stays under 1 just above the plasmon, is looked for only where the plasmon lies under 5 eV.", "At 633 nm, depending on the polarisation, it reflects 58% across c and 64% along c, a contrast of 6 points.", "The absorption of a small sphere of it in water has no strong, clear peak between 0.5 and 5 eV, but rises to 64 μm² per μm³ by 5 eV. The sphere's plasmon needs ε₁ near −3.5 and a small ε₂.", "From 0.80 eV to 1.21 eV, ε₁ is negative for one polarisation and positive for another, and that is the widest of several such stretches. But to count as hyperbolic it has to be larger in size than ε₂ in both, and no such range is 0.05 eV wide. Within that stretch it comes nearest at 0.90 eV, where ε is −5.8 + 38i across c and 5.0 + 31i along c."]}, "run_times": {"this_property": ["r²SCAN single point with independent-particle optics (13 atoms, 324 k-points, 162-point k-mesh for the optics, 200 bands, k·p interpolation between the k-points): 2.6 min on 4 vCPUs (AMD EPYC)."]}}